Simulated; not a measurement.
{"formula": "SrIn2SnBr6", "space_group": "R3", "property": "orbital make-up of the electronic states", "method": {"name": "r²SCAN+rVV10, with Löwdin's projections of the states", "program": "our DFT code", "known_error": "In our tests on 61 crystals, our DFT code and VASP agreed within 0.05 eV on a centre and 1 point on a share nine times in ten, but another choice of orbitals often changes a share by 10 to 60% of itself, and typically moves a centre by 0.1 eV, or by 0.3 for an early metal's d and 0.7 for a metal's p."}, "notes": ["Our DFT code projects the states on free atoms' orbitals, made orthogonal by Löwdin's method, and our own script averages over energy, so counts and shares are approximate.", "A shell's centre is the mean energy of the middle 80% of its filled states, over all its element's atoms, and its marks are the means around their 10% and 90% points. Its count includes its share of the bonds, so a formally empty shell has one too.", "Energies are from the valence-band top, and states are counted down to −17 eV. A shell may have gaps between its marks, so its centre is a mean and needn't be a level. Weight in a distant band can pull a mark far out, and the centre too.", "The shares of the highest filled and the lowest empty state are means over any states that are degenerate with them. Those within 0.3 eV can differ, since a flatter band nearby can outweigh that state.", "The rest of the states lies in shells that aren't named, such as most elements' outer s, or in no orbital, as between the atoms. Most metals' empty p shells aren't projected on, so their neighbours' counts and shares take in part of that weight.", "The empty d shell of Sr is projected on for the shares, and not for the counts.", "The d shell of Sr is wide enough to take in part of the neighbours' states, so its weight in the filled states can be too high.", "These states are calculated without spin–orbit coupling, which would split Br 4p, In 5p and Sn 5p.", "The remaining notes are on the crystal's structure and ground state.", "The gap of a halide in r²SCAN+rVV10 is typically 25 to 35% too narrow, by our tests."], "caution": "The crystal's structure or ground state is in some doubt; see the notes after the results.", "structure": {"cell": {"a": 8.219, "c": 18.525}, "sites": [["Sr", "3a", 0, 0, 0], ["In", "3a", 0, 0, 0.2292], ["In", "3a", 0, 0, 0.7309], ["Sn", "3a", 0, 0, 0.5021], ["Br", "9b", 0.0387, 0.407, 0.7736], ["Br", "9b", 0.038, 0.6189, 0.2678]], "relaxed_in": "r²SCAN+rVV10", "starting_structure": "a calculated one from the Alexandria database"}, "values": {"filled_shells": {"In 5s": {"electrons_per_atom": 2.0, "centre_eV": -2.25, "lower_mark_eV": -4.3, "upper_mark_eV": -0.3}, "In 5p": {"electrons_per_atom": 0.8, "centre_eV": null, "lower_mark_eV": null, "upper_mark_eV": -1.3}, "Sn 5s": {"electrons_per_atom": 2.0, "centre_eV": -5.04, "lower_mark_eV": -7.1, "upper_mark_eV": -0.5}, "Sn 5p": {"electrons_per_atom": 1.4, "centre_eV": null, "lower_mark_eV": null, "upper_mark_eV": -2.4}, "Br 4p": {"electrons_per_atom": 5.5, "centre_eV": -2.3, "lower_mark_eV": -3.7, "upper_mark_eV": -1.0}}, "shares_within_0.3_eV_of_the_valence_band_top_percent": {"Br 4p": 53, "In 5s": 37, "Sn 5s": 6, "In 5p": 2, "Sr 4d": 1, "the rest": 1}, "shares_within_0.3_eV_of_the_conduction_band_bottom_percent": {"Sn 5p": 43, "In 5p": 31, "Br 4p": 10, "Sr 4d": 4, "In 5s": 1, "Sn 5s": 1, "the rest": 11}, "shares_of_the_highest_filled_state_percent": {"Br 4p": 58, "In 5s": 30, "Sn 5s": 10, "In 5p": 1, "the rest": 1}, "shares_of_the_lowest_empty_state_percent": {"Sn 5p": 43, "In 5p": 34, "Br 4p": 7, "In 5s": 2, "Sn 5s": 1, "Sr 4d": 1, "the rest": 11}}, "ground_state": {"method": "r²SCAN+rVV10", "program": "our DFT code", "energy_above_hull_meV_per_atom": 78, "magnetic_order": "none"}, "notes_on_the_results": {"notes": ["Part of In 5p lies far down, among the s bands, which pull its lower mark down to −14.5 eV, and can pull its centre too, which comes out at −4.01 eV, so neither is given as a value.", "Part of Sn 5p lies far down, among the s bands, which pull its lower mark down to −14.4 eV, and can pull its centre too, which comes out at −4.42 eV, so neither is given as a value.", "The remaining notes are on the crystal's structure and ground state.", "The crystal's relaxation moved far from the starting structure."]}, "run_times": {"this_property": ["Our DFT code, r²SCAN+rVV10 single point with density of states, 2 runs (10 atoms, 4×4×4 k-mesh, 9×9×9 k-mesh for the density of states): 68 to 98 s each on 16 vCPUs (Intel Xeon).", "Of these, the runs added for the analysis of the shells (methods run: r²SCAN+rVV10) used 26 vCPU-minutes.", "Of these, the runs added for the analysis of the band edges (methods run: r²SCAN+rVV10) used 18 vCPU-minutes.", "A calculation may also rest on runs that weren't added for it."]}}